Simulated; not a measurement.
{"formula": "SrCu2S2", "space_group": "I4_1/amd", "property": "spin–orbit splittings at the band edges", "method": {"name": "r²SCAN with spin–orbit coupling", "program": "dft", "known_error": "In our tests on 11 semiconductors with no atom heavier than tellurium, r²SCAN's split-off energies were typically 5% under the measured ones (in Carrier and Wei, arXiv:cond-mat/0403409), while its gaps are usually too narrow, and its spin splittings have had only one test against measurement (Sakano et al., arXiv:1205.3005)."}, "notes": ["The bands, and so the gap, were made self-consistent with spin–orbit coupling, with no atom moved.", "The crystal has an inversion, which with time reversal keeps every level twofold, so no band's spins are split.", "Coordinates of k are in the reciprocal axes of the conventional cell.", "The remaining notes are on the crystal's structure and ground state.", "r²SCAN puts Cu's and Ag's filled d levels too high, so such a compound's gap is typically 0.6 to 1.1 eV too narrow, and can close."], "caution": "The crystal's structure or ground state is in some doubt; see the notes after the results.", "values": {"r²SCAN_gap_without_the_coupling_eV": 2.09, "r²SCAN_gap_with_the_coupling_eV": 2.08, "valence_top_at": "Γ", "conduction_bottom_at": "zone-boundary point k = (0, 0, 1)", "valence_spin_splitting_meV": 0, "valence_spin_splitting_coefficient_α_eV_Å": 0, "conduction_spin_splitting_meV": 0, "conduction_spin_splitting_coefficient_α_eV_Å": 0}, "structure": {"origin_choice": 2, "cell": {"a": 6.073, "c": 11.984}, "sites": [["Sr", "4a", 0, 0.75, 0.125], ["Cu", "8d", 0, 0, 0.5], ["S", "8e", 0, 0.25, 0.1238]], "relaxed_in": "r²SCAN", "starting_structure": "a calculated one, made by putting other elements into a structure from the Materials Project or the Crystallography Open Database and relaxing it with the learned potential PET-OMat"}, "ground_state": {"method": "r²SCAN", "program": "dft", "energy_above_hull_meV_per_atom": 42, "magnetic_order": "none"}, "notes_on_the_results": {"notes": ["Without the coupling, neither edge is a threefold level that lies clear of the other bands, so no split-off energy is given.", "The remaining notes are on the crystal's structure and ground state.", "Another structure of this formula, one built by analogy in space group Pnma, lies 30 meV per atom below the crystal."]}, "run_times": {"this_property": ["r²SCAN+SOC single point with band energies (10 atoms, 75 k-points, with a search for the band edges over many further k-points): 11 s on 16 vCPUs (AMD EPYC)."]}}